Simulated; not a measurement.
{"formula": "Y2Pd3AlGe4", "space_group": "P-4m2", "property": "orbital make-up of the electronic states", "method": {"name": "r²SCAN, with Löwdin's projections of the states", "program": "our DFT code", "known_error": "In our tests on 61 crystals, our DFT code and VASP agreed within 0.05 eV on a centre and 1 point on a share nine times in ten, but another choice of orbitals often changes a share by 10 to 60% of itself, and typically moves a centre by 0.1 eV, or by 0.3 for an early metal's d and 0.7 for a metal's p."}, "notes": ["Our DFT code projects the states on free atoms' orbitals, made orthogonal by Löwdin's method, and our own script averages over energy, so counts and shares are approximate.", "A shell's centre is the mean energy of the middle 80% of its filled states, over all its element's atoms, and its marks are the means around their 10% and 90% points. Its count includes its share of the bonds, so a formally empty shell has one too.", "Energies are from the Fermi level, and states are counted down to −12 eV, or −17 for Y 4d, Al 3p, Ge 4s and Ge 4p. A shell may have gaps between its marks, so its centre is a mean and needn't be a level. Weight in a distant band can pull a mark far out, and the centre too.", "Densities of states are of both spins, and are converged to about 5%, except beside narrow peaks and in dips. Those at the Fermi level are averaged over about 0.1 eV, so beside a steep edge they take in its tail.", "The rest of the states lies in shells that aren't named, such as most elements' outer s, or in no orbital, as between the atoms. Most metals' empty p shells aren't projected on, so their neighbours' counts and shares take in part of that weight.", "The d shell of Y is wide enough to take in part of the neighbours' states, so its weight in the filled states and at the Fermi level can be too high."], "structure": {"cell": {"a": 4.019, "c": 11.29}, "sites": [["Y", "2g", 0, 0.5, 0.2459], ["Pd", "1a", 0, 0, 0], ["Pd", "2g", 0, 0.5, 0.6407], ["Al", "1b", 0.5, 0.5, 0], ["Ge", "1c", 0.5, 0.5, 0.5], ["Ge", "1d", 0, 0, 0.5], ["Ge", "2g", 0, 0.5, 0.8563]], "relaxed_in": "r²SCAN", "starting_structure": "a calculated one from the Alexandria database"}, "values": {"filled_shells": {"Y 4d": {"electrons_per_atom": 2.0, "centre_eV": -2.73, "lower_mark_eV": -7.7, "upper_mark_eV": -0.6}, "Pd 4d": {"electrons_per_atom": 9.3, "centre_eV": -3.92, "lower_mark_eV": -5.5, "upper_mark_eV": -2.1}, "Al 3p": {"electrons_per_atom": 2.1, "centre_eV": -4.65, "lower_mark_eV": -9.9, "upper_mark_eV": -1.2}, "Ge 4s": {"electrons_per_atom": 1.3, "centre_eV": -9.17, "lower_mark_eV": -11.3, "upper_mark_eV": -3.1}, "Ge 4p": {"electrons_per_atom": 2.9, "centre_eV": -3.62, "lower_mark_eV": -7.0, "upper_mark_eV": -0.8}}, "states_at_the_fermi_level_per_eV_per_atom": 0.21, "mean_states_per_eV_per_atom_in_ranges_from_the_fermi_level": {"−1.5 to 0 eV": 0.42, "−0.3 to 0 eV": 0.21, "0 to 0.3 eV": 0.26, "0 to 1.5 eV": 0.29}, "shares_at_the_fermi_level_percent": {"Ge 4p": 36, "Y 4d": 27, "Pd 4d": 20, "Ge 4s": 6, "Al 3p": 4, "the rest": 7}, "states_at_the_fermi_level_per_eV_per_atom_of_its_element": {"Y 4d": 0.28, "Pd 4d": 0.14, "Al 3p": 0.086, "Ge 4s": 0.031, "Ge 4p": 0.19}}, "ground_state": {"method": "r²SCAN", "program": "our DFT code", "energy_above_hull_meV_per_atom": 52, "magnetic_order": "none"}, "notes_on_the_results": {"notes": ["Within 1.5 eV of the Fermi level the density of states, per eV and atom and averaged over about 0.1 eV, is highest (0.55) at the lower end of that range. Within 1.5 eV of the Fermi level it is lowest (0.18) at +1.10 eV."]}, "run_times": {"this_property": ["Our DFT code, r²SCAN single point with density of states (10 atoms, 324 k-points, 1,536-point k-mesh for the density of states): 33 s on 16 vCPUs (AMD EPYC)."]}}